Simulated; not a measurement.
{"formula": "K2PtCl4", "space_group": "P4/mmm", "property": "Seebeck coefficient against doping and temperature", "of": {"carriers": "holes"}, "method": {"name": "Boltzmann equation at a constant relaxation time, on r²SCAN's bands with spin–orbit coupling and without rVV10", "program": "The DFT code and BoltzTraP2 26.3.1", "known_error": "In our only tests with gaps over 1 eV in r²SCAN, on three oxides and TiCoSb, whose gaps reach 2.2 eV, it fell short of all 14 measured coefficients, typically by a third."}, "notes": ["BoltzTraP2 interpolated the bands from 108 k-points that symmetry leaves distinct, and misses further points near the edges by about 1 meV.", "Each mass is that of one parabolic band with as many holes and the same conductivity or Seebeck coefficient.", "While one sign of carrier conducts, the coefficient depends on how the relaxation time changes with energy, and not on its length. The second set of values has scattering in proportion to the density of states, which in doped crystals missed measurements by more, nearly always falling short, and sometimes had the wrong sign.", "The highest power factor is sought among the dopings of 10¹⁷ to 10²¹ per cm³ that give the coefficient the carriers' own sign, and leave the Fermi level within 0.5 eV of the gap.", "Doping only moves the Fermi level in the static crystal's bands, which is crude at 10²¹ per cm³. Phonon drag and polarons are left out, and whether the crystal can be so doped or so heated isn't calculated.", "The remaining notes are on the crystal's structure and ground state.", "In our tests on compounds of Rh, Ir, Pd, Pt or Au with oxygen or a halogen, the gap in r²SCAN+rVV10 was typically 30 to 50% narrower than HSE06's, which may itself be too wide.", "With spin–orbit coupling a gap in r²SCAN+rVV10 is usually too narrow, so it needn't be nearer the real one than the gap without."], "caution": "Some of these results are doubtful; see the notes after them.", "structure": {"cell": {"a": 6.958, "c": 4.045}, "sites": [["K", "2e", 0, 0.5, 0.5], ["Pt", "1a", 0, 0, 0], ["Cl", "4j", 0.2351, 0.2351, 0]], "relaxed_in": "r²SCAN+rVV10", "starting_structure": "a measured one from the Crystallography Open Database"}, "values": {"net_doping_per_cm3": [1e+18, 1e+19, 1e+20, 1e+21], "seebeck_coefficient_microvolt_per_K": {"300 K": [738, 539, 340, 139], "600 K": [777, 578, 380, 178], "900 K": [795, 597, 398, 196]}, "seebeck_coefficient_with_scattering_by_density_of_states_microvolt_per_K": {"300 K": [730, 531, 332, 124], "600 K": [764, 566, 367, 164], "900 K": [784, 587, 389, 187]}, "seebeck_coefficient_by_axis_microvolt_per_K": {"a": {"300 K": [785, 586, 386, 171], "600 K": [794, 595, 396, 188], "900 K": [802, 606, 407, 203]}, "c": {"300 K": [735, 537, 338, 137], "600 K": [776, 577, 379, 177], "900 K": [795, 596, 398, 195]}}, "conductivity_over_relaxation_time_1e18_per_ohm_m_s": {"300 K": [0.0091, 0.09, 0.9, 8.4], "600 K": [0.0067, 0.067, 0.67, 6.1], "900 K": [0.005, 0.05, 0.49, 4.5]}, "conductivity_over_relaxation_time_by_axis_1e18_per_ohm_m_s": {"a": {"300 K": [0.00065, 0.0065, 0.066, 0.76], "600 K": [0.00062, 0.0062, 0.062, 0.6], "900 K": [0.00048, 0.0048, 0.048, 0.45]}, "c": {"300 K": [0.026, 0.26, 2.6, 24], "600 K": [0.019, 0.19, 1.9, 17], "900 K": [0.014, 0.14, 1.4, 13]}}, "fermi_level_below_the_valence_band_top_eV": {"300 K": [-0.18, -0.12, -0.06, 0.02], "600 K": [-0.39, -0.27, -0.15, -0.02], "900 K": [-0.62, -0.44, -0.26, -0.07]}, "conductivity_mass_in_electron_masses": {"300 K": [3.1, 3.1, 3.1, 3.4], "600 K": [4.2, 4.2, 4.2, 4.6], "900 K": [5.7, 5.7, 5.7, 6.2]}, "seebeck_mass_in_electron_masses": {"300 K": [6.6, 6.6, 6.5, 5.5], "600 K": [4.5, 4.5, 4.4, 3.9], "900 K": [3.5, 3.5, 3.4, 3.1]}, "highest_power_factor_over_relaxation_time_1e10_W_per_m_K2_s": {"300 K": 18, "600 K": 20, "900 K": 17}, "doping_at_that_power_factor_per_cm3": {"300 K": 6e+20, "600 K": 8e+20, "900 K": 1e+21}, "seebeck_coefficient_at_that_power_factor_microvolt_per_K": {"300 K": 183, "600 K": 195, "900 K": 199}, "gap_of_these_bands_eV": 1.87}, "ground_state": {"method": "r²SCAN+rVV10", "program": "dft", "energy_above_hull_meV_per_atom": 16, "magnetic_order": "none"}, "notes_on_the_results": {"notes": ["The bands have a gap of 1.87 eV, against a gap of 2.09 eV without spin–orbit coupling.", "Within 0.3 eV of their top, the valence bands have maxima at R (one valley), at M (one valley, 0.01 eV lower) and at a point near k = (0.5, 0.5, 0.35) (2 valleys, 0.22 eV lower). Here k is in the reciprocal axes of the conventional cell. Valleys with a barrier of under 15 meV between them count as one.", "The values without an axis are for grains of all orientations side by side. It can conduct under 5% as well in the plane of a and b as it does at best, so the coefficient there is of little use."]}, "run_times": {"this_property": ["r²SCAN single point, 2 runs (7 atoms): 7 s (48 k-points) and 10 s (192 k-points) on 4 vCPUs (AMD EPYC).", "r²SCAN single point with band energies, 3 runs (7 atoms, 48 k-points): from 6 s (bands at 5 k-points) to 9 s (bands at 54 k-points) on 4 vCPUs (AMD EPYC), summing to 22 s.", "r²SCAN+SOC single point with band energies, 2 runs (7 atoms, 48 k-points): 8 s (bands at 33 k-points) and 12 s (bands at 92 k-points) on 16 vCPUs (AMD EPYC).", "r²SCAN+SOC single point with band energies (7 atoms, 48 k-points, bands at 19 k-points): 14 s on 4 vCPUs (AMD EPYC).", "BoltzTraP2, band interpolation and Boltzmann transport (7 atoms, 5 bands, 108 irreducible k-points): 4 s on 4 vCPUs (AMD EPYC).", "BoltzTraP2, band interpolation and search for valleys (7 atoms, 5 bands, 108 irreducible k-points): 2 s on 4 vCPUs (AMD EPYC).", "Together these used 9.3 vCPU-minutes."]}}